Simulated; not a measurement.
{"formula": "Cs2PdF6", "space_group": "Fm-3m", "property": "refractive index and optical absorption", "method": {"name": "r²SCAN by independent particles, moved to HSE06's gap, without excitons, local fields, phonons or spin–orbit coupling", "program": "dft", "known_error": "In our tests on 54 crystals with direct gaps over 1.2 eV, it missed the refractive index measured below the gap by 3% on average, while Abbe numbers were about a quarter too high, and absorption near the edge was often only half the measured."}, "notes": ["If this gap lies between the filled and the empty d levels of Pd, excitations within that shell can absorb light far below it.", "The onsets share the error of HSE06's gap. We have no test on such crystals, and in our tests on nine compounds of Pd, Pt or Ir without moments, none an oxide, fluoride or chloride, HSE06 missed the measured gap by 0.3 eV on average, either way.", "The remaining notes are on the crystal's structure and ground state.", "In our tests on compounds of Rh, Ir, Pd, Pt or Au with oxygen or a halogen, the gap in r²SCAN was typically 30 to 50% narrower than HSE06's, which may itself be too wide."], "caution": "Some of these results are doubtful; see the notes after them.", "structure": {"cell": {"a": 9.012}, "sites": [["Cs", "8c", 0.25, 0.25, 0.25], ["Pd", "4a", 0, 0, 0], ["F", "24e", 0.213, 0, 0]], "relaxed_in": "r²SCAN", "starting_structure": "a measured one from the Crystallography Open Database"}, "values": {"refractive_index_at_long_wavelengths": 1.58, "electronic_permittivity": 2.51, "refractive_index_at_589_nm": 1.6, "abbe_number": 40, "onset_of_direct_absorption_at_1_per_μm_eV": 6.09, "onset_above_band_gap_eV": 1.53, "onset_of_direct_absorption_at_10_per_μm_eV": 6.36, "direct_absorption_at_589_nm_per_μm": 0, "efficiency_of_an_ideal_solar_cell_0.5_μm_thick_by_direct_absorption_percent": 0.0}, "ground_state": {"method": "r²SCAN", "program": "dft", "energy_above_hull_meV_per_atom": 0, "magnetic_order": "none"}, "notes_on_the_results": {"notes": ["Every transition is moved up by 1.79 eV, which makes the least direct gap 4.68 eV, as in HSE06. The band gap in HSE06 is 4.57 eV, and without phonons nothing is absorbed between the two.", "The transition across r²SCAN's least direct gap, at X, is forbidden or nearly so: its Kane energy 2|p|²/m is under 0.01 eV. The first transition at that point whose mean Kane energy is 1 eV or more lies 2.83 eV higher.", "Direct absorption that is under 1 per μm, but can still matter in a thick piece, begins at the least direct gap of 4.68 eV.", "Up to 12 eV, the mean ε₂, smoothed, has peaks of 4.4 at 6.5 eV and 13 at 7.6 eV.", "Spin–orbit coupling, which is left out, narrows the band gap by 0.07 eV, and may move the onsets by as much.", "The remaining notes are on the crystal's structure and ground state.", "Only estimates put some other structures of this formula higher, so one may still be lower. They rest partly on a stored DFT result in the DFT code's r²SCAN+rVV10, shifted by a fit to the scale of the DFT code's r²SCAN, and partly on a structure that a learned potential relaxed, and DFT didn't."]}, "run_times": {"this_property": ["HSE06 single point (9 atoms, 4×4×4 k-mesh): 8 s on 16 vCPUs (AMD EPYC).", "r²SCAN single point with independent-particle optics, 2 runs (9 atoms, 5×5×5 k-mesh): 6 s (1 k-point for the optics, 22 empty bands) and 81 s (41 empty bands) on 4 vCPUs (AMD EPYC).", "Together these used 7.9 vCPU-minutes."]}}